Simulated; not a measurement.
{"formula": "C5H5AgClN3O3", "space_group": "P2_12_12", "property": "point defect", "of": {"defect": "N vacancy", "site": ["N", "4c", 0.0718, 0.6521, 0.1702]}, "method": {"name": "r²SCAN+rVV10 supercell at one k-point, searched from several starting structures in PBEsol, corrected for its size, and set against HSE06's band edges", "program": "VASP 6.6.1, with our DFT code for the band edges and the permittivity, and pydefect 0.10.1 for the correction", "known_error": "Seven anion vacancies' levels were 0.6 eV from measured ones on average; formation energies were 0.5 eV off for Schottky and Frenkel pairs, nearly all in halides, and a like calculation of neutral oxygen vacancies was 0.8 eV off."}, "notes": ["The remaining notes are on the crystal's structure and ground state.", "r²SCAN+rVV10 puts Cu's and Ag's filled d levels too high, so such a compound's gap is typically 0.6 to 1.1 eV too narrow, and can close."], "caution": "Some of these results are doubtful; see the notes after them.", "values": {"host_band_gap_eV": 3.72, "stable_charges": [1, 0, -1], "transition_levels": [{"charges": "+1/0", "above_valence_band_eV": 0.82, "below_conduction_band_eV": 2.9}, {"charges": "0/-1", "above_valence_band_eV": 2.61, "below_conduction_band_eV": 1.11}], "formation_energy_with_fermi_level_at_valence_band_top_eV": {"+1": 1.06, "0": 1.88, "-1": 4.49}, "formation_energy_with_fermi_level_in_mid_gap_eV": 1.88, "growth_for_these_energies": {"chemical_potentials_from_elements_at_0_K_eV": {"N": -0.06}, "in_equilibrium_with": ["the phases into which the crystal would decompose, in its place", "elemental Ag", "elemental C", "solid AgCl from the Materials Project", "solid CO₂ from the Materials Project", "solid NH₄Cl from the Materials Project", "solid C₃H₃O₃N₃ from the Materials Project"]}, "unpaired_electrons": {"+1": 0, "0": 1, "-1": 0}, "capture_of_a_carrier": {"charge_before": -1, "captures": "hole", "zero_phonon_line_eV": 2.61, "relaxation_energy_eV": 0.6, "mean_phonon_energy_meV": 116, "huang_rhys_factor": null, "classical_barrier_to_nonradiative_capture_eV": 1.68, "emission_peak_if_radiative_eV": 2.01, "emission_width_at_300_K_eV": 0.63}}, "structure": {"cell": {"a": 7.677, "b": 13.062, "c": 8.171}, "sites": [["Ag", "4c", 0.1007, 0.2337, 0.2965], ["C", "4c", 0.085, 0.6528, 0.009], ["C", "4c", 0.1618, 0.5817, 0.2548], ["C", "4c", 0.1869, 0.5847, 0.9178], ["C", "4c", 0.2238, 0.0101, 0.9927], ["C", "4c", 0.2357, 0.0094, 0.8235], ["O", "4c", 0.1268, 0.3969, 0.5315], ["O", "4c", 0.1245, 0.9058, 0.3423], ["O", "4c", 0.1791, 0.7773, 0.5021], ["N", "4c", 0.0718, 0.6521, 0.1702], ["N", "4c", 0.2061, 0.5954, 0.7494], ["N", "4c", 0.2272, 0.86, 0.4376], ["H", "4c", 0.0949, 0.6162, 0.6902], ["H", "4c", 0.1461, 0.5834, 0.3861], ["H", "4c", 0.1465, 0.9537, 0.0575], ["H", "4c", 0.1678, 0.9517, 0.7526], ["H", "4c", 0.2599, 0.5314, 0.698], ["Cl", "4c", 0.0298, 0.2536, 0.9042]], "relaxed_in": "r²SCAN+rVV10", "starting_structure": "a measured one from the Crystallography Open Database"}, "ground_state": {"method": "r²SCAN+rVV10", "program": "our DFT code", "energy_above_hull_meV_per_atom": 459, "magnetic_order": "none"}, "notes_on_the_results": {"notes": ["Charges from +3 to −1 were calculated, in a supercell of 144 atoms whose images lie 11.2 Å apart. There, at one mean-value k-point, away from Γ, VASP relaxed 16 defect structures with PBEsol, and then, with r²SCAN+rVV10, the best at each charge that the defect held. A relaxation stops, often at its first step in the second functional, once it is predicted to gain under 4 meV more in the first or 8 meV in the second, and that gain is counted. One that runs out of steps may have up to 50 meV left. The size correction (after Kumagai and Oba) uses a static permittivity taken as 4.1 to 4.6 by axis. In our DFT code's perturbation theory with r²SCAN a polar vibration is too near zero in frequency to fix the permittivity, and that vibration is taken as real and very soft. Of two sites it is on the one that is lowest at a charge of +3, by 0.89 eV in PBEsol. Its other charges were started only there, and on another site its levels may differ.", "Aligned by the mean electrostatic potential, HSE06's valence-band top lies 0.61 eV below r²SCAN+rVV10's, and its conduction-band bottom 0.43 eV above r²SCAN+rVV10's, whose gap is 2.68 eV with the supercell's settings. Unless it is said below, a deep level stays put while those edges move, so its depth changes by that edge's shift.", "At a charge of +1, its 2 nearest C (at first 1.33 Å away) move by 0.2 to 0.4 Å inwards, and two C have formed a bond of 1.35 Å. At a charge of 0, with one unpaired electron and 81% of the atoms' spin on three C and one N, its 2 nearest C (at first 1.33 Å away) move about 0.25 Å inwards, and two C have formed a bond of 1.37 Å. At a charge of −1, one Cl atom nearby moves 1.2 Å towards the site, and then has 1 C at 1.75 Å, and two C have formed a bond of 1.41 Å.", "By these energies the crystal can't form from Cl₂, H₂, N₂ and O₂ at 1000 K and 1 bar (−1.20 eV for Cl, −0.71 eV for H, −1.03 eV for N and −1.10 eV for O), so, of the growths that its competing phases allow, the one that needs the least of those gases is taken, whether or not it is the best. These energies put the crystal 459 meV per atom above its competing phases of other formulas, so it is taken as level with them, which narrows the chemical potentials' range or fixes them.", "At a charge of −1 the defect can capture a hole from the valence-band top, which frees 2.61 eV. The atoms then move, by 5.6 amu^½ Å in mass-weighted distance, and give 0.60 eV to phonons, so the emission peaks at 2.01 eV. Of that relaxation, 0.18 eV is the correction for the cell's size, mostly for the ions' polarisation beyond it. The motion and its forces are only those within the cell. By the forces that set off that motion, the phonons' mean energy is 116 meV, and so the Huang–Rhys factor is 5.1. That makes the band 0.62 eV wide at half its height in the cold, and 0.63 eV at 300 K. The two states' parabolas cross 1.7 eV up, which is the classical barrier to capture without light. Any error in HSE06's gap passes into these energies. Stiff modes rule the phonons' mean energy, and far softer ones the atoms' motion, so that Huang–Rhys factor can't be trusted. The hole is taken from its band's edge, though by this method it first traps itself in this crystal, by 0.68 eV, which would lower the zero-phonon line by as much. In our tests in GaN, this method's emission peaks were 0.15 to 0.9 eV too low.", "It didn't settle on every site, so a lower one may have been missed.", "No growth is in equilibrium with so unstable a crystal. Its own atoms' chemical potentials are on average 0.46 eV higher than those that are used, and one element's may be many times that, which would shift the formation energies, but not the levels.", "By this method, the last hole at a charge of +1 is bound hardly more deeply, if at all, than one that traps itself in the perfect crystal, which gains 0.68 eV with its self-interaction avoided. So it may belong or pass to the host, and that charge may not be stable. Only the nearest neighbours are listed, so longer bonds may be left out. HSE06 often makes so wide a gap too narrow, by a few tenths of an eV or, in the widest, by over 2 eV, so levels may lie further from one edge or both than is given, and one just inside the true gap may be missed. The edges' error also passes into the formation energies of charged states, and of those with a shallow or localised carrier.", "The remaining notes are on the crystal's structure and ground state.", "Its volume ends 5% smaller than in the measured structure from which it began. The calculation leaves out thermal and zero-point expansion."]}, "run_times": {"this_property": ["Our DFT code, r²SCAN single point, 2 runs (72 atoms): 15 s (18 k-points) and 33 s (75 k-points) on 16 vCPUs (AMD EPYC).", "Our DFT code, r²SCAN single point with band energies, 4 runs (72 atoms): from 19 s (18 k-points, bands at 7 k-points) to 28 s (18 k-points, bands at 20 k-points) on 16 vCPUs (AMD EPYC), summing to 1.7 min.", "Our DFT code, HSE06 single point with band energies (72 atoms, 8 k-points, bands at 3 k-points): 4.2 min on 32 vCPUs (AMD EPYC).", "Our DFT code, r²SCAN DFPT Γ-point phonons, permittivity and Born charges with their ground state (72 atoms, 18 k-points, further k-points of its own for the field's response): 9.2 min on 16 vCPUs (AMD EPYC).", "pydefect, finite-size charge corrections, 15 runs: 2 to 3 s each on 4 vCPUs, summing to 42 s.", "Its runs, timed or not, include those on the perfect crystal, and any on an element, but not those behind its hull of competing phases."]}}